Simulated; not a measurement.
{"formula": "LaMgPd2In4", "space_group": "Amm2", "property": "electric field gradients and quadrupole couplings", "method": {"name": "r²SCAN", "program": "our DFT code", "known_error": "In our tests on 74 crystals, 83 quadrupole couplings of various elements lay typically 10% from the measured ones, and within 25% four times in five, though small ones can be far off."}, "notes": ["The gradients are for atoms at rest. Vzz is the tensor's principal value of largest size. A coupling is the size of eQVzz/h, for the isotope's tabulated quadrupole moment Q (Stone, IAEA, INDC(NDS)-0833, 2021). A site's number counts its element's sites in the structure's order.", "Spin–orbit coupling is left out, which can move the gradients at and beside In. In our tests it moved some heavy elements' by next to nothing, and Bi's in Bi₂Se₃ by over half."], "caution": "Some of these results are doubtful; see the notes after them.", "values": {"sites": {"La": {"Vzz_1e21_V_per_m2": 8.05, "asymmetry": 0.19, "isotope": "139La", "quadrupole_coupling_size_MHz": 40.1, "highest_NQR_line_MHz": 8.57}, "Mg": {"Vzz_1e21_V_per_m2": -1.27, "asymmetry": 0.64, "isotope": "25Mg", "quadrupole_coupling_size_MHz": 6.1, "highest_NQR_line_MHz": 1.71}, "Pd1": {"Vzz_1e21_V_per_m2": 11.0, "asymmetry": 0.15, "isotope": "105Pd", "quadrupole_coupling_size_MHz": 176, "highest_NQR_line_MHz": 52.6}, "Pd2": {"Vzz_1e21_V_per_m2": 2.71, "asymmetry": 0.97, "isotope": "105Pd", "quadrupole_coupling_size_MHz": 43.3, "highest_NQR_line_MHz": 11.5}, "In1": {"Vzz_1e21_V_per_m2": -5.31, "asymmetry": 0.55, "Vzz_axis": "towards a neighbouring Pd", "isotope": "115In", "quadrupole_coupling_size_MHz": 99.0, "highest_NQR_line_MHz": 16.1}, "In2": {"Vzz_1e21_V_per_m2": 11.0, "asymmetry": 0.24, "Vzz_axis": "at 83° to its shortest bond (to Pd)", "isotope": "115In", "quadrupole_coupling_size_MHz": 205, "highest_NQR_line_MHz": 33.9}}}, "structure": {"cell": {"a": 7.786, "b": 4.51, "c": 10.208}, "sites": [["La", "2a", 0, 0, 0], ["Mg", "2b", 0.5, 0, 0.1332], ["Pd", "2a", 0, 0, 0.2809], ["Pd", "2b", 0.5, 0, 0.862], ["In", "4c", 0.213, 0, 0.7078], ["In", "4c", 0.3086, 0, 0.4211]], "relaxed_in": "r²SCAN", "starting_structure": "a calculated one from the Open Quantum Materials Database"}, "ground_state": {"method": "r²SCAN", "program": "our DFT code", "energy_above_hull_meV_per_atom": 42, "magnetic_order": "none"}, "notes_on_the_results": {"notes": ["By Löwdin's projections, In1's p orbital along the axis of Vzz holds 0.79 electrons, and the two across it 0.75 each on average; In2's p orbital along the axis of Vzz holds 0.72 electrons, and the two across it 0.82 each on average. These counts move charge from anions to cations, so they compare only between sites with like neighbours, and to about 0.03 electron. In our tests an imbalance of under 0.2 electron followed the gradient poorly.", "The gradient at Pd1 and Pd2 is what is left of large parts that cancel. In our repeats of gradients over 0.3 × 10²¹ V/m² that passed our other checks, our DFT code's and VASP's sizes differed by over a quarter at 3 of 36 sites of Pd and 12 of 55 of Pt.", "At La, Mg, Pd1 and Pd2, a coarser mesh of k-points may change the gradient by up to a quarter, or by 0.04 × 10²¹ V/m² where it is small.", "Where the asymmetry is near 1, Vzz's sign and axis say little."]}, "run_times": {"this_property": ["Our DFT code, r²SCAN single point with electric field gradients, 2 runs (8 atoms): 11 s (1,024 k-points) and 30 s (2,240 k-points) on 16 vCPUs (AMD EPYC).", "Our DFT code, r²SCAN single point (8 atoms, 540 k-points): 49 s on 4 vCPUs (AMD EPYC).", "Together these used 14 vCPU-minutes."]}}